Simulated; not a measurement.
{"formula": "HfSnS3", "space_group": "P2_1/m", "property": "effective masses", "method": {"name": "r²SCAN+rVV10 without spin–orbit coupling or phonons, as the bare bands' conductivity masses, averaged over each edge's carriers at 300 K", "program": "The DFT code and BoltzTraP2 26.3.1", "known_error": "In our tests against HSE06 with spin–orbit coupling, r²SCAN's mean masses were 8% off for the electrons of 12 semiconductors and 13% off for the holes of nine, which were mostly too light."}, "notes": ["The layers lie in the ab plane.", "A carrier's mass is the harmonic mean over directions.", "The distance to the next band is the least at one k-point, among the states within 0.1 eV of the edge.", "Coordinates of k are in the reciprocal axes of the conventional cell."], "caution": "The crystal's structure or ground state is in some doubt; see the notes after the results.", "values": {"electron_mass_mₑ": 0.82, "electron_masses_by_direction_mₑ": {"along b": 0.36, "along c": 1.5, "normal to the bc plane": 4.5}, "electron_mass_within_layers_mₑ": 0.67, "electron_density_of_states_mass_mₑ": 1.7, "effective_density_of_conduction_states_at_300_K_per_cm3": 5.4e+19, "conduction_bottom_at": "Γ", "distance_to_the_next_conduction_band_eV": 0.29, "hole_mass_mₑ": 0.42, "hole_masses_by_direction_mₑ": {"at 11° from a": 0.19, "at 11° from the normal to the ab plane": 0.96, "along b": 1.2}, "hole_mass_within_layers_mₑ": 0.33, "hole_density_of_states_mass_mₑ": 0.64, "effective_density_of_valence_states_at_300_K_per_cm3": 1.3e+19, "valence_top_at": "zone-boundary point k = (0.5, 0, 0)", "distance_to_the_next_valence_band_eV": 0.68}, "structure": {"cell": {"a": 7.239, "b": 3.683, "c": 8.962, "beta": 93.09}, "sites": [["Hf", "2e", 0.0635, 0.25, 0.1899], ["Sn", "2e", 0.4599, 0.25, 0.7999], ["S", "2e", 0.0878, 0.25, 0.6747], ["S", "2e", 0.3679, 0.25, 0.3433], ["S", "2e", 0.801, 0.25, 0.9792]], "relaxed_in": "r²SCAN+rVV10", "starting_structure": "a calculated one from the Alexandria database"}, "ground_state": {"method": "r²SCAN+rVV10", "program": "dft", "energy_above_hull_meV_per_atom": 92, "magnetic_order": "none"}, "notes_on_the_results": {"notes": ["The remaining notes are on the crystal's structure and ground state.", "The crystal lies 92 meV per atom above another structure of this formula, a measured one (COD 2020347) in space group Pnma.", "At its size, the gap in r²SCAN+rVV10 is typically 20 to 40% too narrow, by our tests, and can be under half the real one."]}, "run_times": {"this_property": ["r²SCAN+rVV10 single point with band energies, 6 runs (10 atoms, 108 k-points): from 5 s (bands at 70 k-points) to 13 s (bands at 320 k-points) on 16 vCPUs (AMD EPYC), summing to 63 s.", "r²SCAN+rVV10 single point with band energies (10 atoms, 108 k-points, bands at 1 k-point): 11 s on 4 vCPUs (AMD EPYC).", "BoltzTraP2, band interpolation and Boltzmann transport (10 atoms, 3 bands, 657 irreducible k-points): 22 s on 4 vCPUs (AMD EPYC).", "Together these used 19 vCPU-minutes."]}}